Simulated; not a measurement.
{"formula": "Zn(NH3)2Se4", "space_group": "P2_1", "property": "refractive index and optical absorption", "method": {"name": "r²SCAN+rVV10 by independent particles, moved to HSE06's gap, without excitons, local fields, phonons or spin–orbit coupling", "program": "dft", "known_error": "In our tests on 54 crystals with direct gaps over 1.2 eV, it missed the refractive index measured below the gap by 3% on average, while Abbe numbers were about a quarter too high, and absorption near the edge was often only half the measured."}, "notes": ["Local fields would lower the index and the absorption most for light polarised perpendicular to its chains.", "The onsets share the error of HSE06's gap. In our tests on 150 semiconductors to which it gave 1 to 4 eV, HSE06 missed the measured gap by 0.3 eV on average, and was up to about 1 eV too narrow in ionic ones.", "Coordinates of k are in the reciprocal axes of the conventional cell.", "The remaining notes are on the crystal's structure and ground state.", "The gap in r²SCAN+rVV10 is typically 20 to 30% too narrow, by our tests."], "caution": "Some of these results are doubtful; see the notes after them.", "structure": {"cell": {"a": 5.75, "b": 11.36, "c": 6.334, "beta": 113.74}, "sites": [["Zn", "2a", 0.1708, 0, 0.1148], ["N", "2a", 0.1521, 0.1176, 0.8659], ["N", "2a", 0.1884, 0.5072, 0.8945], ["H", "2a", 0.0307, 0.6411, 0.2338], ["H", "2a", 0.1887, 0.5135, 0.7339], ["H", "2a", 0.2284, 0.0868, 0.7556], ["H", "2a", 0.3056, 0.4385, 0.9737], ["H", "2a", 0.2748, 0.5818, 0.9806], ["H", "2a", 0.2472, 0.1932, 0.937], ["Se", "2a", 0.0302, 0.8197, 0.6162], ["Se", "2a", 0.2853, 0.8092, 0.0199], ["Se", "2a", 0.3847, 0.2758, 0.4246], ["Se", "2a", 0.4621, 0.0709, 0.4878]], "relaxed_in": "r²SCAN+rVV10", "starting_structure": "a calculated one from the Materials Project"}, "values": {"refractive_index_at_long_wavelengths": 2.36, "electronic_permittivity": 5.55, "refractive_index_at_589_nm": 2.72, "refractive_index_at_589_nm_by_polarisation": {"at 26° from c": 2.36, "along b": 2.74, "at 49° from a": 3.01}, "birefringence_at_long_wavelengths": 0.378, "birefringence_at_589_nm": 0.647, "abbe_number": null, "onset_of_direct_absorption_at_1_per_μm_eV": 1.97, "onset_above_band_gap_eV": 0.11, "onset_of_direct_absorption_at_10_per_μm_eV": 2.51, "direct_absorption_at_589_nm_per_μm": 3.6, "efficiency_of_an_ideal_solar_cell_0.5_μm_thick_by_direct_absorption_percent": 21.7}, "ground_state": {"method": "r²SCAN+rVV10", "program": "dft", "energy_above_hull_meV_per_atom": 0, "magnetic_order": "none"}, "notes_on_the_results": {"notes": ["Every transition is moved up by 0.60 eV, which makes the least direct gap 1.95 eV, as in HSE06. The band gap in HSE06 is 1.86 eV, and without phonons nothing is absorbed between the two.", "The transition across r²SCAN+rVV10's least direct gap, at a point near k = (0.41, 0, −0.33), is weak: its Kane energy 2|p|²/m is 0.19 eV, as a mean over polarisations. The first transition at that point whose mean Kane energy is 1 eV or more lies 1.83 eV higher.", "Some polarisation reaches 1 per μm at 1.95 eV, and at 2.03 eV all of them do, a spread of 0.08 eV. The first polarisation lies along b and the last at 6° from c, 90° apart.", "Up to 9 eV, the mean ε₂, smoothed, has peaks of 4.6 at 3.4 eV, 4.5 at 4.1 eV, 4.7 at 5.5 eV and 5.8 at 7.4 eV.", "Light of 589 nm lies above the direct gap, so the index there is the real part of a complex one, which we haven't tested and which can change fast with the wavelength. The mean index rises by 0.1289 from 656 to 486 nm, for an Abbe number of 13.3, which doesn't count, since the crystal absorbs at or near those wavelengths.", "Sunlight (AM1.5G) offers 18.0 mA/cm² above the band gap of 1.86 eV, of which a film 500 nm thick on a mirror, with no reflection at its front, absorbs 15.1 by direct transitions. With only the radiative loss of a perfect absorber with that gap, a film's efficiency would be 21.7%."]}, "run_times": {"this_property": ["HSE06 single point with band energies (26 atoms, 40 k-points, bands at 7 k-points): 1.8 min on 16 vCPUs (AMD EPYC).", "r²SCAN+rVV10 single point with independent-particle optics, 2 runs (26 atoms, 48 k-points): 29 s (1 k-point for the optics, 34 empty bands) and 10 min (80 empty bands) on 16 vCPUs (AMD EPYC).", "Together these used 3.4 vCPU-hours."]}}